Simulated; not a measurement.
{"fragment": "CH", "formula": "CH", "face": "HfN(100)", "about": "Part of a network of reactions for the thermal atomic layer deposition of HfN on itself. The slab was cut from the crystal at rev-vdW-DF2's lattice (a = 4.529 Å), and is 6.9 Å thick, with its lowest 50% of atoms held and Hf and N outermost. In rev-vdW-DF2 it had the lowest surface energy of 6 endings with the film's own formula, of 6 low-index faces that aren't polar, each in its smallest cell. In rev-vdW-DF2's tests of this slab with Cl, CO and an adatom, a finer k-mesh than the energies' moved an energy of adsorption by up to 0.02 eV (1.1%), a wider cell (where the site was the same) by 0.01 eV (0.6%), and more held layers by 0.07 eV (3.0%), where the percentages are of those energies' mean size. Its low work function can bring the program's warning of density in the vacuum, but 7.5 Å more vacuum moved the energies of NH₃, NH₂ and Br by at most 0.001 eV (0.1% of their binding). Vibrations are taken on a rigid slab, so by the reduced mass the stretch of a bond to one of its N, other than H's, can be a quarter or more too low.", "method": "Plane-wave PAW DFT. rev-vdW-DF2 made the structures and vibrations, from starts that learned potentials proposed, and r²SCAN+rVV10, optB88-vdW and RPBE are single points on those structures. optB88-vdW is close kin to rev-vdW-DF2, so their agreement shows little, and RPBE has no dispersion, so it binds large fragments too weakly. A star marks what is adsorbed. Each fragment is alone in its cell on a clean face, where a film that grows is crowded and rough. Energies are electronic, with no zero-point energy unless they say so. The slab is Hf40N40, with its lowest 40 atoms held, in a cell of 1.03 nm² by 22.5 Å, with a dipole correction. Its k-mesh is 2×2 shifted for structures and 3×3 for energies, which are extrapolated from a Gaussian smearing of 0.2 eV. Each energy had a search for lower electronic states. rev-vdW-DF2's also tested for a magnet, and the other methods have spin only where it found one. Free molecules and solids were relaxed in rev-vdW-DF2 too, in cells and meshes of their own, and each method has one cutoff for them and the slab. Atoms count as bonded within 1.22 times the sum of their covalent radii plus 0.1 Å, and hollows of different stacking aren't told apart. Wavenumbers are with the slab held still, so by the reduced mass the stretch of a bond to one of its atoms is too low, by up to about half where that atom is much the lighter.", "search": "The learned potential PET-MAD relaxed 32 starts, which were made by docking it at random sites. It then tried 16 changes to the lowest. Another learned potential relaxed 48 more starts. DFT relaxed 3 of the proposed structures.", "known_errors": ["Against 9 binding energies of H, O and small molecules on Ru, Rh and Ir, derived from measurements, the mean absolute error was 0.33 eV (29% of the mean size) in rev-vdW-DF2, 0.49 (43%) in r²SCAN+rVV10, 0.33 (29%) in optB88-vdW and 0.29 (25%) in RPBE. In rev-vdW-DF2, all of them were too strong. RPBE's error is mostly that of NH₃ and two alkanes, which it binds too weakly or not at all. In rev-vdW-DF2, 7 differences between them of over 0.2 eV (0.61 on average) were 25% off, and 100% had the right sign. So rev-vdW-DF2 missed our pass mark (0.2 eV and 25%, with differences under 50% off and 85% right in sign). Trends between faces are barely tested. No measured case had a halogen, a precursor or a large ligand, or was on Mo or a compound.", "A random 75 early fragments were searched again, about three times as hard and from another seed. In rev-vdW-DF2 that found a state over 0.1 eV lower (3% of a mean formation energy) in 6 of them, by at most 0.8 eV. The larger ones among them had had about 50 to 65 starts on PET-MAD, where later ones have 112."], "formation_energy_eV": {"reaction": "CH4(g) → CH* + 1.5 H2(g)", "rev-vdW-DF2": 2.1, "r²SCAN+rVV10": 2.09, "optB88-vdW": 2.08, "RPBE": 2.53, "range": "0.45 eV, 20% of their mean size (0.02 eV without RPBE)", "signs": "agree"}, "in_rev-vdW-DF2": {"bonded": "C to 2 Hf and 1 N", "bonds_to_the_slab_Å": {"C1–N(s)": [1.49], "C1–Hf(s)": [2.3, 2.31]}, "own_bonds_Å": {"C1–H2": 1.11}, "bader_charge_e": -0.58, "bader_charges_e": {"C1": -0.54, "H2": -0.04}, "work_function_eV": {"clean": 2.87, "with_it": 3.01}, "d_band_centre_of_the_bonded_atoms_when_clean_eV": 1.44, "largest_move_of_a_slab_atom_Å": 0.18, "wavenumbers_cm-1": "305 342 578 652 1059 2864", "structure_Å": "C1 0.00 0.00 1.19; H2 -0.25 0.69 2.02; Hf(s) -1.19 -1.55 -0.04; Hf(s) 1.87 -0.53 -0.04; N(s) -0.21 0.59 -0.16"}, "run_times": ["a search for a fragment's poses with the learned potential PET-MAD (82 atoms): 160 s on 16 vCPUs (Intel Xeon).", "relaxations with a learned potential, and not DFT (82 atoms): 8 s on one shared H100.", "rev-vdW-DF2 relaxation of a slab, 4 runs (80 to 82 atoms): 41 to 142 s each on 16 vCPUs (AMD EPYC, Intel Xeon).", "rev-vdW-DF2 single point on a slab, with a search for lower electronic states, 3 runs (80 to 82 atoms): 29 to 664 s each on 16 vCPUs (AMD EPYC, Intel Xeon).", "r²SCAN+rVV10 single point on a slab, with a search for lower electronic states, 2 runs (80 to 82 atoms): 202 to 399 s each on 16 vCPUs (AMD EPYC, Intel Xeon).", "optB88-vdW single point on a slab, with a search for lower electronic states, 2 runs (80 to 82 atoms): 73 to 164 s each on 16 vCPUs (AMD EPYC, Intel Xeon).", "RPBE single point on a slab, with a search for lower electronic states, 2 runs (80 to 82 atoms): 51 to 61 s each on 16 vCPUs (AMD EPYC).", "rev-vdW-DF2 force constants of an adsorbate by finite differences in the DFT code (82 atoms): 195 s on 16 vCPUs (AMD EPYC)."]}